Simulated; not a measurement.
{"series": "Mn adatoms on Rh(111), under strain", "what_changes": "the biaxial strain", "about": "These values are gathered from the members' own records, and the series may have further members that aren't given here. A pair of members is compared in the methods that have both. The methods disagree on it if two put it in opposite orders, each by more than any stated margin, and it's otherwise too close to tell if one is within that margin. Signs are counted likewise. A percentage is null where the mean size is within the margin. Agreement between methods doesn't show that they're right.", "quantities": [{"quantity": "barrier for hopping, in the easiest direction, in eV", "methods_and_checks": [{"for": ["3% of biaxial compression", "1.5% of biaxial compression", "1.5% of biaxial tension", "3% of biaxial tension"], "about": "Plane-wave PAW in the DFT code. Sites and paths were searched on a learned potential that was corrected to each member's first method, and were converged in every semilocal one, while any hybrid's values are single points. A barrier for hopping is the highest saddle on the lowest route that was found from the adatom's lowest site to a copy of it, less that site's energy. On flat faces, mostly of metals, r²SCAN+rVV10's barriers have a median error of 26% against 87 measurements, which misses our mark of 20%. No strained, capped, alloyed or partly covered metal was among them."}, {"for": ["no strain"], "about": "Plane-wave PAW in the DFT code. Sites and paths were searched on a learned potential that was corrected to each member's first method, and were converged in every semilocal one, while any hybrid's values are single points. A barrier for hopping is the highest saddle on the lowest route that was found from the adatom's lowest site to a copy of it, less that site's energy. On flat faces, mostly of metals, r²SCAN+rVV10's barriers have a median error of 26% against 87 measurements, which misses our mark of 20%."}], "members": [{"member": "3% of biaxial compression", "note": "Its own record lists a doubt.", "PBEsol": 0.111, "r²SCAN+rVV10": 0.095, "RPBE": 0.093}, {"member": "1.5% of biaxial compression", "note": "Its own record lists a doubt.", "PBEsol": 0.127, "r²SCAN+rVV10": 0.105, "RPBE": 0.104}, {"member": "no strain", "note": "Its own record lists a doubt.", "PBEsol": 0.14, "r²SCAN+rVV10": 0.113, "RPBE": 0.113}, {"member": "1.5% of biaxial tension", "note": "Its own record lists a doubt.", "PBEsol": 0.152, "r²SCAN+rVV10": 0.121, "RPBE": 0.122}, {"member": "3% of biaxial tension", "note": "Its own record lists a doubt.", "PBEsol": 0.166, "r²SCAN+rVV10": 0.127, "RPBE": 0.132}], "agreement": {"margin": 0.02, "all methods": {"on_each_member's_sign": {"agree": 5, "disagree": 0}, "on_each_pair's_order": {"agree": 3, "disagree": 0, "too_close_to_tell": 7}}, "r²SCAN+rVV10 against PBEsol": {"on_each_member's_sign": {"agree": 5, "disagree": 0}, "on_each_pair's_order": {"agree": 3, "disagree": 0, "too_close_to_tell": 7}, "mean_difference": -0.027, "mean_absolute_difference_as_percent_of_the_mean_size": 19.4, "mean_absolute_difference_in_changes_between_members_as_percent_of_their_mean_size": 40.7}, "RPBE against PBEsol": {"on_each_member's_sign": {"agree": 5, "disagree": 0}, "on_each_pair's_order": {"agree": 3, "disagree": 0, "too_close_to_tell": 7}, "mean_difference": -0.0264, "mean_absolute_difference_as_percent_of_the_mean_size": 19.0, "mean_absolute_difference_in_changes_between_members_as_percent_of_their_mean_size": 28.9}}}, {"quantity": "adsorption energy, in eV", "methods_and_checks": ["Plane-wave PAW in the DFT code. Sites and paths were searched on a learned potential that was corrected to each member's first method, and were converged in every semilocal one, while any hybrid's values are single points. An adsorption energy is from the clean slab and the free atom, and is negative where the atom binds. Against 26 measured adsorption energies of metal atoms, nearly all on metals, r²SCAN+rVV10's median error is 26% (0.53 eV; always guessing the measured median gives 15%), and it binds too strongly in 21. That misses our mark of 10%."], "members": [{"member": "3% of biaxial compression", "note": "Its own record lists a doubt.", "PBEsol": -3.892, "r²SCAN+rVV10": -3.654, "RPBE": -3.016}, {"member": "1.5% of biaxial compression", "note": "Its own record lists a doubt.", "PBEsol": -3.938, "r²SCAN+rVV10": -3.687, "RPBE": -3.034}, {"member": "no strain", "note": "Its own record lists a doubt.", "PBEsol": -3.982, "r²SCAN+rVV10": -3.719, "RPBE": -3.054}, {"member": "1.5% of biaxial tension", "note": "Its own record lists a doubt.", "PBEsol": -4.025, "r²SCAN+rVV10": -3.753, "RPBE": -3.087}, {"member": "3% of biaxial tension", "note": "Its own record lists a doubt.", "PBEsol": -4.08, "r²SCAN+rVV10": -3.775, "RPBE": -3.132}], "agreement": {"margin": 0.02, "all methods": {"on_each_member's_sign": {"agree": 5, "disagree": 0}, "on_each_pair's_order": {"agree": 8, "disagree": 0, "too_close_to_tell": 2}}, "r²SCAN+rVV10 against PBEsol": {"on_each_member's_sign": {"agree": 5, "disagree": 0}, "on_each_pair's_order": {"agree": 10, "disagree": 0}, "mean_difference": 0.266, "mean_absolute_difference_as_percent_of_the_mean_size": 6.7, "mean_absolute_difference_in_changes_between_members_as_percent_of_their_mean_size": 33.5}, "RPBE against PBEsol": {"on_each_member's_sign": {"agree": 5, "disagree": 0}, "on_each_pair's_order": {"agree": 8, "disagree": 0, "too_close_to_tell": 2}, "mean_difference": 0.919, "mean_absolute_difference_as_percent_of_the_mean_size": 23.1, "mean_absolute_difference_in_changes_between_members_as_percent_of_their_mean_size": 38.4}}}]}